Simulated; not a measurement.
{"formula": "K4BaSi3O9", "space_group": "Ama2", "property": "electric field gradients and quadrupole couplings", "method": {"name": "r²SCAN", "program": "dft", "known_error": "In our tests on 74 crystals, 83 quadrupole couplings of various elements lay typically 10% from the measured ones, and within 25% four times in five, though small ones can be far off."}, "notes": ["The gradients are for atoms at rest. Vzz is the tensor's principal value of largest size. A coupling is the size of eQVzz/h, for the isotope's tabulated quadrupole moment Q (Stone, IAEA, INDC(NDS)-0833, 2021). A site's number counts its element's sites in the structure's order.", "The remaining notes are on the crystal's structure and ground state.", "The gap in r²SCAN is typically 20 to 30% too narrow, by our tests."], "structure": {"cell": {"a": 11.141, "b": 8.117, "c": 11.974}, "sites": [["K", "4a", 0, 0, 0], ["K", "4a", 0, 0, 0.4725], ["K", "4b", 0.25, 0.0496, 0.6876], ["K", "4b", 0.25, 0.2422, 0.9696], ["Ba", "4b", 0.25, 0.0033, 0.2255], ["Si", "4b", 0.25, 0.2725, 0.4274], ["Si", "8c", 0.0266, 0.3028, 0.246], ["O", "4a", 0, 0, 0.7172], ["O", "4b", 0.25, 0.0814, 0.4619], ["O", "4b", 0.25, 0.4079, 0.5235], ["O", "8c", 0.0856, 0.2248, 0.1362], ["O", "8c", 0.0923, 0.2782, 0.7971], ["O", "8c", 0.132, 0.3065, 0.3452]], "relaxed_in": "r²SCAN", "starting_structure": "a calculated one from the Materials Project"}, "values": {"sites": {"K1": {"Vzz_1e21_V_per_m2": -0.59, "asymmetry": 0.65, "Vzz_axis": "at 67° to its shortest bond (to O)", "isotope": "39K", "quadrupole_coupling_size_MHz": 0.862, "highest_NQR_line_MHz": 0.461}, "K2": {"Vzz_1e21_V_per_m2": 1.15, "asymmetry": 0.49, "Vzz_axis": "at 86° to its shortest bond (to O)", "isotope": "39K", "quadrupole_coupling_size_MHz": 1.67, "highest_NQR_line_MHz": 0.868}, "K3": {"Vzz_1e21_V_per_m2": 1.43, "asymmetry": 0.19, "Vzz_axis": "at 77° to its shortest bond (to O)", "isotope": "39K", "quadrupole_coupling_size_MHz": 2.09, "highest_NQR_line_MHz": 1.05}, "K4": {"Vzz_1e21_V_per_m2": -1.81, "asymmetry": 0.38, "Vzz_axis": "at 46° to its shortest bond (to O)", "isotope": "39K", "quadrupole_coupling_size_MHz": 2.64, "highest_NQR_line_MHz": 1.35}, "Ba": {"Vzz_1e21_V_per_m2": -7.37, "asymmetry": 0.19, "isotope": "137Ba", "quadrupole_coupling_size_MHz": 42.1, "highest_NQR_line_MHz": 21.2}, "Si1": {"Vzz_1e21_V_per_m2": -5.06, "asymmetry": 0.62}, "Si2": {"Vzz_1e21_V_per_m2": -5.06, "asymmetry": 0.56}, "O1": {"Vzz_1e21_V_per_m2": 8.56, "asymmetry": 0.1, "isotope": "17O", "quadrupole_coupling_size_MHz": 5.3, "highest_NQR_line_MHz": 1.59}, "O2": {"Vzz_1e21_V_per_m2": 4.07, "asymmetry": 0.01, "isotope": "17O", "quadrupole_coupling_size_MHz": 2.52, "highest_NQR_line_MHz": 0.755}, "O3": {"Vzz_1e21_V_per_m2": 3.54, "asymmetry": 0.02, "isotope": "17O", "quadrupole_coupling_size_MHz": 2.19, "highest_NQR_line_MHz": 0.658}, "O4": {"Vzz_1e21_V_per_m2": 3.81, "asymmetry": 0.12, "isotope": "17O", "quadrupole_coupling_size_MHz": 2.36, "highest_NQR_line_MHz": 0.705}, "O5": {"Vzz_1e21_V_per_m2": 3.77, "asymmetry": 0.14, "isotope": "17O", "quadrupole_coupling_size_MHz": 2.33, "highest_NQR_line_MHz": 0.697}, "O6": {"Vzz_1e21_V_per_m2": 8.83, "asymmetry": 0.09, "isotope": "17O", "quadrupole_coupling_size_MHz": 5.47, "highest_NQR_line_MHz": 1.64}}}, "ground_state": {"method": "r²SCAN", "program": "dft", "energy_above_hull_meV_per_atom": 0, "magnetic_order": "none"}, "run_times": {"this_property": ["r²SCAN single point with electric field gradients (34 atoms, 96 k-points): 61 s on 16 vCPUs (Intel Xeon)."]}}